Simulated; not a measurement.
{"material": "amorphous SiO₂/largely crystalline HfO₂ with an oxide layer of 50% V and 50% Y", "family": "dipole layers between amorphous silica and largely crystalline hafnia", "design": {"dopant": "V", "codopant": "Y", "share": 50}, "added_cations_1e14_per_cm2": {"V": 3.63, "Y": 3.63}, "method": "Learned potentials made this structure. NEP89 quenched the two films, and PET-MAD relaxed them, and then, with every mass set to 25 u, melted the middle of the stack at 5000 K, held it at 3200 K for 4.5 ps, cooled it to 1400 K in 9 ps and then to 100 K, and relaxed it. r²SCAN at 500 eV (PAW, Γ point, dipole correction) then relaxed it for up to 12 steps, towards 0.12 eV/Å. Atoms tagged 0 stayed where the potentials put them, and those tagged 2 moved as one body. The undoped stacks' and crystalline oxides' values were calculated beforehand in the DFT code, with the same PAW files. A threshold shift is the vacuum step of a blank, which is the same stack with a layer of HfO₂, less this stack's.", "check_against_measurements": "This method missed its check: for six elements, differences between mean shifts were 0.32 V off, where 0.25 was allowed and predicting no change gives 0.44. That supports a large change's direction, and not its size. The other quantities are unchecked. No measured shift was compared for V. Measured with Y alone, in other stacks: −0.14 V for 0.1 nm of its oxide, and −0.22 V for 0.7 nm (Zheng et al., IEEE Transactions on Electron Devices, 2022).", "limits": "There is no silicon channel, gate metal or fixed charge, and the layer was put at the interface by hand. The potentials have no explicit long-range electrostatics. PET-MAD's energies favour large dipoles more than r²SCAN's do, so it probably exaggerates differences between layers. The slab's free faces can set its gap. The melt's height is fixed by an assumed volume for each oxide, which the added thickness mostly repeats.", "note": "This is one small glass. Its step scatters from glass to glass by 0.6 to 1.2 V, depending on the layer, so only the mean of many is a prediction. A state's shares are as the DFT code divides it among the atoms, and another division would give other shares.", "zero_of_the_shifts": "The blank only adds HfO₂ to HfO₂, which should shift nothing, yet its vacuum step lies 0.26 ± 0.05 V from that of the stack with no layer, for an unknown cause. So the zero of these shifts is unsure by about that much, and those from the blank were mostly more negative than the measured ones. This layer's mean shift is negative from the blank and positive from the stack with no layer, so the calculation doesn't show which way it moves a threshold.", "threshold_shift_of_all_cells_V": {"mean": -0.261, "standard_error": 0.068, "cells": 127, "mean_from_the_stack_with_no_layer": 0.007}, "r2SCAN": {"vacuum_step_hafnia_less_silica_eV": -1.169, "slab_gap_eV": 2.133, "highest_filled_state_shares": {"Si": 0.0, "O": 0.95, "Hf": 0.05, "V": 0.0, "Y": 0.0}, "lowest_empty_state_shares": {"Si": 0.0, "O": 0.25, "Hf": 0.03, "V": 0.71, "Y": 0.0}, "threshold_shift_V": -0.357, "largest_force_left_eV_per_angstrom": 0.154, "dopants": {"V": {"effective_coordination_number": 3.99, "oxygen_bond_angstrom": 1.717, "share_of_its_oxygens_on_Si": 0.12, "share_of_its_oxygens_on_Hf": 0.65}, "Y": {"effective_coordination_number": 4.67, "oxygen_bond_angstrom": 2.2, "share_of_its_oxygens_on_Si": 0.39, "share_of_its_oxygens_on_Hf": 0.61}}, "Si_O_Si_bridges": 42, "oxygens_on_one_Si": 12, "O_O_bonds": 0}, "structure_from_the_learned_potentials": {"cell_angstrom": [10.5, 10.5, 30.0], "elements": "Si Si O O Si O Si O Si Si O O O O O O Si O O Si O O Si O O O O O Si O O O O Si O O Si Si O O Si O Si Si O O Si Si O O O O O O Si O O O O O O O Si O O Si O Si Si O O Si O O O Hf Hf O Hf Hf O Hf Hf O O O O O O Hf O O O O O O O O O Hf Hf O O O Hf Hf O O O Hf O O O O Hf O Hf O O Hf Hf O Hf Hf Hf Hf O O O O O Hf O Hf O O O O O Hf O O O Hf O V O O O V V O O O O O O O Y O O O Y O Y V O Y", "tags": "101011110001111000100001101100000001100111100011101010011100011000010001112212221112122122111221222121121112122221211122121121211122221121211122111111111111111111111111", "positions_angstrom": [[0.877, 3.883, 11.923], [3.743, 7.962, 6.45], [5.86, 9.74, 10.732], [6.683, 7.696, 8.345], [10.182, 6.601, 12.346], [1.272, 7.933, 9.725], [5.956, 8.327, 11.591], [2.723, 5.636, 9.526], [7.82, 4.75, 7.503], [2.595, 2.684, 7.779], [5.491, 1.182, 6.616], [10.425, 10.316, 13.154], [8.868, 6.154, 13.262], [0.619, 9.219, 15.439], [4.332, 1.416, 10.87], [7.615, 5.301, 9.021], [2.109, 6.927, 8.759], [10.08, 1.79, 8.615], [6.105, 6.981, 10.692], [6.416, 6.373, 9.229], [4.412, 10.348, 8.578], [3.906, 3.559, 8.098], [4.159, 0.345, 7.042], [4.896, 2.934, 12.924], [4.63, 8.144, 12.552], [9.396, 4.462, 7.339], [7.205, 8.247, 12.67], [8.938, 1.458, 15.358], [6.806, 7.455, 6.733], [1.114, 6.364, 7.627], [6.284, 1.548, 9.112], [2.072, 2.208, 9.215], [2.573, 7.153, 5.598], [4.028, 4.717, 9.219], [5.128, 5.672, 8.566], [0.308, 3.692, 10.398], [10.155, 8.204, 9.877], [6.64, 1.864, 7.547], [7.368, 5.939, 6.477], [8.181, 3.948, 19.919], [9.76, 0.265, 11.742], [7.118, 3.308, 14.396], [5.229, 0.498, 9.843], [9.496, 8.738, 6.805], [3.752, 9.564, 6.15], [1.523, 3.654, 7.106], [0.813, 9.17, 13.858], [0.56, 2.21, 9.806], [4.521, 4.049, 10.599], [0.493, 5.216, 5.41], [10.338, 3.272, 12.972], [6.892, 3.44, 7.27], [2.238, 5.4, 16.863], [9.544, 8.254, 8.366], [1.056, 6.641, 6.035], [9.639, 7.0, 10.859], [9.703, 9.536, 10.658], [0.384, 1.211, 11.042], [3.296, 7.754, 8.014], [2.926, 1.389, 6.888], [8.011, 1.134, 7.15], [8.317, 0.89, 12.094], [7.766, 1.185, 16.487], [10.473, 7.84, 5.852], [5.292, 7.533, 6.117], [9.605, 1.288, 7.121], [10.063, 10.273, 6.74], [3.964, 2.866, 11.57], [0.107, 3.94, 6.402], [7.954, 8.522, 6.263], [10.096, 2.412, 6.013], [7.437, 6.932, 13.663], [1.507, 2.11, 16.883], [9.141, 9.075, 19.796], [2.116, 4.003, 22.773], [8.835, 0.502, 24.155], [4.49, 0.334, 20.363], [4.834, 7.508, 22.58], [3.588, 0.504, 24.165], [6.249, 2.254, 23.054], [0.405, 3.912, 18.608], [4.765, 7.327, 20.279], [1.964, 2.032, 18.995], [10.086, 4.006, 22.569], [3.032, 3.729, 18.799], [10.085, 0.505, 22.573], [4.884, 2.258, 24.531], [6.826, 7.522, 19.397], [4.834, 0.508, 22.577], [1.002, 5.754, 23.055], [6.196, 5.615, 20.88], [3.501, 0.708, 15.628], [8.957, 6.186, 20.401], [10.083, 7.506, 22.57], [2.115, 7.506, 22.775], [0.397, 7.794, 13.14], [10.133, 2.257, 24.529], [7.693, 9.255, 24.579], [7.692, 5.75, 24.584], [4.816, 10.441, 16.964], [6.249, 9.254, 23.057], [7.624, 2.537, 17.333], [3.421, 0.636, 18.405], [2.442, 2.255, 24.59], [7.331, 9.63, 19.176], [10.05, 0.306, 20.456], [8.397, 10.459, 17.363], [2.443, 9.255, 24.589], [0.932, 9.426, 21.006], [3.587, 7.505, 24.167], [7.364, 0.504, 22.763], [4.834, 4.012, 22.579], [2.114, 0.505, 22.777], [8.206, 0.997, 19.936], [1.002, 2.254, 23.058], [5.822, 2.302, 20.918], [4.09, 4.873, 17.478], [3.648, 5.754, 20.562], [10.134, 9.251, 24.529], [8.838, 7.501, 24.156], [10.123, 4.164, 20.474], [7.691, 2.252, 24.578], [6.99, 2.504, 19.233], [6.428, 7.039, 16.986], [1.001, 9.254, 23.058], [5.491, 4.34, 14.337], [7.365, 4.004, 22.764], [3.716, 8.998, 20.154], [7.398, 7.337, 15.228], [6.148, 9.527, 20.854], [7.361, 7.502, 22.771], [3.587, 4.004, 24.166], [10.133, 5.752, 24.526], [8.837, 4.002, 24.154], [0.881, 5.599, 20.964], [0.517, 0.574, 18.734], [4.884, 5.755, 24.541], [4.007, 3.516, 15.746], [2.441, 5.755, 24.586], [4.3, 3.846, 20.51], [5.497, 3.93, 18.818], [0.539, 2.295, 20.758], [4.886, 9.257, 24.535], [6.247, 5.752, 23.062], [6.258, 5.849, 13.373], [2.724, 2.234, 15.613], [5.448, 5.523, 16.023], [4.696, 6.663, 18.209], [0.843, 5.484, 12.228], [0.63, 5.258, 17.429], [7.509, 5.832, 19.662], [7.637, 5.714, 17.922], [6.335, 0.799, 15.785], [6.118, 8.982, 17.524], [2.403, 9.43, 13.527], [2.422, 3.271, 11.913], [3.252, 2.0, 20.64], [5.873, 0.689, 18.727], [6.749, 1.312, 13.449], [4.514, 8.844, 15.441], [1.868, 2.291, 14.29], [10.135, 4.974, 16.107], [0.024, 0.318, 16.622], [0.255, 6.7, 18.17], [9.278, 3.613, 14.682], [4.1, 9.262, 13.828], [4.96, 0.093, 13.371], [0.236, 7.564, 20.237]]}, "structure_after_r2SCAN": {"cell_angstrom": [10.5, 10.5, 30.0], "elements": "Si Si O O Si O Si O Si Si O O O O O O Si O O Si O O Si O O O O O Si O O O O Si O O Si Si O O Si O Si Si O O Si Si O O O O O O Si O O O O O O O Si O O Si O Si Si O O Si O O O Hf Hf O Hf Hf O Hf Hf O O O O O O Hf O O O O O O O O O Hf Hf O O O Hf Hf O O O Hf O O O O Hf O Hf O O Hf Hf O Hf Hf Hf Hf O O O O O Hf O Hf O O O O O Hf O O O Hf O V O O O V V O O O O O O O Y O O O Y O Y V O Y", "tags": "101011110001111000100001101100000001100111100011101010011100011000010001112212221112122122111221222121121112122221211122121121211122221121211122111111111111111111111111", "positions_angstrom": [[0.958, 3.856, 11.922], [3.743, 7.962, 6.45], [5.916, 9.734, 10.685], [6.683, 7.696, 8.345], [10.314, 6.584, 12.27], [1.3, 7.96, 9.709], [6.05, 8.339, 11.556], [2.72, 5.63, 9.524], [7.82, 4.75, 7.503], [2.595, 2.684, 7.779], [5.491, 1.182, 6.616], [10.474, 10.265, 13.133], [9.002, 6.152, 13.185], [0.888, 9.166, 15.329], [4.36, 1.405, 10.862], [7.615, 5.301, 9.021], [2.109, 6.927, 8.759], [10.08, 1.79, 8.615], [6.149, 6.976, 10.69], [6.416, 6.373, 9.229], [4.412, 10.348, 8.578], [3.906, 3.559, 8.098], [4.159, 0.345, 7.042], [4.993, 2.952, 12.883], [4.736, 8.129, 12.524], [9.396, 4.462, 7.339], [7.341, 8.283, 12.582], [9.339, 1.584, 15.234], [6.806, 7.455, 6.733], [1.114, 6.364, 7.627], [6.284, 1.548, 9.112], [2.072, 2.208, 9.215], [2.573, 7.153, 5.598], [4.028, 4.717, 9.219], [5.128, 5.672, 8.566], [0.305, 3.641, 10.434], [10.182, 8.196, 9.856], [6.64, 1.864, 7.547], [7.368, 5.939, 6.477], [8.639, 3.913, 19.774], [9.826, 0.234, 11.722], [7.272, 3.35, 14.269], [5.245, 0.487, 9.831], [9.496, 8.738, 6.805], [3.752, 9.564, 6.15], [1.523, 3.654, 7.106], [0.971, 9.154, 13.743], [0.571, 2.18, 9.809], [4.566, 4.049, 10.58], [0.493, 5.216, 5.41], [10.486, 3.271, 13.038], [6.892, 3.44, 7.27], [2.623, 5.702, 16.897], [9.544, 8.254, 8.366], [1.056, 6.641, 6.035], [9.704, 6.96, 10.806], [9.725, 9.51, 10.649], [0.469, 1.153, 11.025], [3.296, 7.754, 8.014], [2.926, 1.389, 6.888], [8.011, 1.134, 7.15], [8.403, 0.907, 12.014], [8.154, 1.212, 16.296], [10.473, 7.84, 5.852], [5.292, 7.533, 6.117], [9.605, 1.288, 7.121], [10.063, 10.273, 6.74], [4.031, 2.862, 11.556], [0.107, 3.94, 6.402], [7.954, 8.522, 6.263], [10.096, 2.412, 6.013], [7.6, 6.975, 13.569], [1.924, 2.128, 16.785], [9.594, 9.064, 19.647], [2.649, 3.986, 22.563], [9.369, 0.485, 23.945], [4.998, 0.248, 20.211], [5.368, 7.491, 22.369], [4.122, 0.488, 23.954], [6.783, 2.237, 22.844], [0.63, 4.248, 18.296], [5.307, 7.292, 20.093], [2.478, 1.856, 18.825], [10.62, 3.99, 22.358], [3.357, 3.66, 18.66], [10.619, 0.488, 22.362], [5.418, 2.241, 24.321], [7.343, 7.46, 19.081], [5.368, 0.491, 22.366], [1.536, 5.738, 22.844], [6.759, 5.679, 20.692], [4.071, 0.978, 15.534], [9.502, 6.165, 20.172], [10.617, 7.489, 22.359], [2.648, 7.489, 22.564], [0.576, 7.782, 13.011], [10.666, 2.24, 24.319], [8.226, 9.238, 24.368], [8.226, 5.733, 24.373], [5.225, 10.391, 16.794], [6.783, 9.238, 22.846], [7.932, 2.572, 17.124], [3.852, 0.466, 18.25], [2.976, 2.238, 24.38], [7.818, 9.608, 18.934], [10.493, 0.293, 20.252], [8.813, 10.508, 17.178], [2.977, 9.238, 24.379], [1.428, 9.447, 20.788], [4.121, 7.488, 23.956], [7.898, 0.487, 22.553], [5.368, 3.995, 22.369], [2.648, 0.488, 22.566], [8.653, 0.994, 19.728], [1.536, 2.237, 22.848], [6.288, 2.28, 20.738], [4.389, 4.925, 17.403], [4.186, 5.699, 20.339], [10.668, 9.234, 24.319], [9.372, 7.484, 23.945], [10.641, 4.176, 20.239], [8.225, 2.235, 24.368], [7.413, 2.488, 19.055], [6.857, 6.969, 16.933], [1.535, 9.237, 22.847], [5.662, 4.406, 14.252], [7.898, 3.988, 22.554], [4.211, 8.936, 20.052], [7.666, 7.37, 15.124], [6.664, 9.457, 20.64], [7.895, 7.485, 22.561], [4.121, 3.987, 23.955], [10.667, 5.735, 24.316], [9.371, 3.985, 23.944], [1.407, 5.596, 20.744], [0.931, 0.53, 18.511], [5.418, 5.738, 24.33], [4.04, 3.791, 15.52], [2.975, 5.738, 24.375], [4.707, 3.76, 20.354], [5.862, 3.889, 18.675], [1.036, 2.301, 20.48], [5.42, 9.24, 24.325], [6.781, 5.735, 22.852], [6.383, 5.933, 13.306], [3.01, 2.301, 15.428], [5.881, 5.406, 16.011], [5.101, 6.709, 18.049], [0.959, 5.463, 12.157], [0.935, 5.569, 17.172], [8.064, 5.739, 19.469], [8.135, 5.59, 17.735], [6.76, 0.743, 15.584], [6.561, 8.964, 17.31], [2.533, 9.524, 13.36], [2.492, 3.251, 11.89], [3.736, 1.89, 20.47], [6.308, 0.665, 18.548], [6.854, 1.387, 13.331], [4.614, 8.914, 15.353], [2.056, 2.019, 14.184], [10.618, 5.223, 15.738], [0.42, 0.393, 16.379], [0.485, 7.015, 17.88], [9.408, 3.787, 14.69], [4.212, 9.301, 13.73], [5.111, 0.088, 13.253], [0.751, 7.585, 20.017]]}, "run_times": ["melt and quench of 2 cells with the learned potential PET-MAD, 64 runs (168 atoms): 2,280 to 5,525 s each on 4 vCPUs (AMD EPYC, Intel Xeon).", "r²SCAN relaxation, 128 runs (168 atoms): 89 to 735 s each on 16 vCPUs (AMD EPYC, Intel Xeon).", "HSE06 single point, 4 runs (168 atoms): 454 to 712 s each on 16 vCPUs (AMD EPYC)."]}